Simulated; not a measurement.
{"formula": "CoInSn", "space_group": "Fddd", "property": "core-level shift in X-ray photoemission", "of": {"line": "In 3d", "reference": "indium, in space group 139"}, "method": {"name": "r²SCAN without spin–orbit coupling, with a core electron lifted to the Fermi level on one atom in a supercell of 36 atoms, and the valence electrons relaxed (ΔSCF). Our own script subtracts the reference crystal's result", "program": "VASP 6.6.1", "known_error": "Our only tests on magnets were ten lines of Fe, Co, Ni, NiO, Co₃Sn₂S₂, CuBi₂O₄ and VN (to which r²SCAN gives moments), of which divalent Cu's lay 1.5 eV below the measured one, and the others from 0.7 below to 0.4 above, while in ionic oxides without moments most lines were about 1 eV too high."}, "notes": ["A positive shift is a higher binding energy than the reference's. The initial-state part is from the level's depth in the ground state, and the screening part is positive where the hole is screened less well than in the reference. Satellites, vibrations and surfaces are left out.", "The level's depth is from the crystal's own cell, and the screening part from two runs of the supercell with the same settings, with the hole and without. There the hole's atom is a species of its own, and the others may have softer PAW files.", "The reference was calculated at its measured structure.", "The remaining notes are on the crystal's structure and ground state.", "r²SCAN puts the magnetic metals Cr, Fe and Co too low in energy beside many of their compounds, so one that has been made can seem unstable, most of all where that element is among its competing phases. r²SCAN puts grey tin, the reference for Sn, about 0.1 eV per atom too far below white tin, the metal (against the real difference in Mehl et al., arXiv:2010.07168). So a metal's formation energy can be about 0.1 eV too high for each Sn atom, as our fit to measured intermetallics also finds, with a wide scatter. That changes its energy above the hull only where elemental Sn is a competing phase."], "caution": "The crystal's structure or ground state is in some doubt; see the notes after the results.", "structure": {"origin_choice": 2, "cell": {"a": 5.164, "b": 9.57, "c": 17.763}, "sites": [["Co", "16g", 0.125, 0.125, 0.2527], ["In", "16f", 0.125, 0.2836, 0.125], ["Sn", "16g", 0.125, 0.125, 0.54]], "relaxed_in": "r²SCAN", "starting_structure": "a calculated one from the Alexandria database"}, "values": {"binding_energy_from_the_fermi_level_eV": 443.82, "binding_energy_shift_eV": -0.08, "initial_state_part_eV": -0.12, "screening_part_eV": 0.04, "counted_from": "the Fermi level", "reference_counted_from": "the Fermi level"}, "ground_state": {"method": "r²SCAN", "program": "our DFT code", "energy_above_hull_meV_per_atom": 92, "magnetic_order": "antiferromagnetic"}, "notes_on_the_results": {"notes": ["The spins were started in the crystal's antiferromagnetic order. The reference, indium, is calculated with no moments allowed, so any shift includes what the moments themselves do.", "The remaining notes are on the crystal's structure and ground state.", "DFT often gives a metal weak moments that the real one lacks, so this one's may not be real."]}, "run_times": {"this_property": ["VASP, r²SCAN ground state with its core levels, 2 runs: 42 s (1 atom, 20×20×20 k-mesh) and 2.4 h (12 atoms, 480 k-points, spin-polarised) on 16 vCPUs.", "VASP, r²SCAN ΔSCF core-level binding energy from a ground state and a core-hole run, 2 runs: 4.8 min (27 atoms, 75 k-points) and 14 min (36 atoms, 32 k-points, spin-polarised) on 16 vCPUs (AMD EPYC).", "Together these used 44 vCPU-hours.", "Its runs, timed or not, include those on its reference."]}}